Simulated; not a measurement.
{"series": "Core levels after a step on hydroxylated monoclinic HfO₂(-111), with 2.3 terminal OH, 2.3 bridging OH and 2.3 H₂O per nm²: a precursor of Zr binds at O–H and loses NMe₂ as HNMe₂", "what_changes": "the rest of the precursor", "about": "These values are gathered from the members' own records, and the series may have further members that aren't given here. A pair of members is compared in the methods that have both. The methods disagree on it if two put it in opposite orders, each by more than any stated margin, and it's otherwise too close to tell if one is within that margin. Signs are counted likewise. A percentage is null where the mean size is within the margin. Agreement between methods doesn't show that they're right.", "quantities": [{"quantity": "Zr 3d5/2 binding energy from the clean face's vacuum level, in eV", "methods_and_checks": ["Plane-wave PAW DFT in VASP 6.6.1, as the difference of total energies with and without a core hole, corrected on a surface for the hole's periodic images. Each functional takes the same structure, which r²SCAN+rVV10 in our DFT code relaxed, mostly from a learned potential's proposal. Each element's binding energies are tied to one measured line, so the functionals' agreement on their size shows little, and it's their changes between members that test them. The runs have a frozen core, and on our test molecules r²SCAN's 2p shifts of Al, Si, P and S were on average 6 to 7% larger than all-electron PySCF's, by up to 0.6 eV, and some metals' were off by as large a share or more. A small shift whose initial- and final-state parts nearly cancel can be off by a larger one. A member with unlike atoms of an element gives the sort that its note names. Unless the quantity names an element, that atom can be of another element from one member to the next, as the one that binds comes first. Outside metals each face has its own zero, its vacuum level, so a change of binding energy between faces includes that of their potentials, and spectra wouldn't show it as it stands. Members can differ in their site and coverage, and their own records have the known errors."], "members": [{"member": "Zr(NMe₂)₄", "note": "3d5/2 of Zr in C6H18N3Zr, bonded to 3 N, and to 2 O of the surface; its own record has a doubt; its sort is unchecked against measurements", "r²SCAN": 185.92, "HSE06": 185.95, "PBEsol": 185.58}, {"member": "ZrCp(NMe₂)₃", "note": "3d5/2 of Zr in C9H17N2Zr, bonded to 2 N and 5 C, and to 2 O of the surface; its own record has a doubt; its sort is unchecked against measurements", "r²SCAN": 185.49, "HSE06": 185.44, "PBEsol": 185.15}], "agreement": {"margin": 0.1, "all methods": {"on_each_member's_sign": {"agree": 2, "disagree": 0}, "on_each_pair's_order": {"agree": 1, "disagree": 0}}, "HSE06 against r²SCAN": {"on_each_member's_sign": {"agree": 2, "disagree": 0}, "on_each_pair's_order": {"agree": 1, "disagree": 0}, "mean_difference": -0.01, "mean_absolute_difference_as_percent_of_the_mean_size": 0.0, "mean_absolute_difference_in_changes_between_members_as_percent_of_their_mean_size": 18.6}, "PBEsol against r²SCAN": {"on_each_member's_sign": {"agree": 2, "disagree": 0}, "on_each_pair's_order": {"agree": 1, "disagree": 0}, "mean_difference": -0.34, "mean_absolute_difference_as_percent_of_the_mean_size": 0.2, "mean_absolute_difference_in_changes_between_members_as_percent_of_their_mean_size": 0.0}}}, {"quantity": "N 1s binding energy from the clean face's vacuum level, in eV", "methods_and_checks": ["Plane-wave PAW DFT in VASP 6.6.1, as the difference of total energies with and without a core hole, corrected on a surface for the hole's periodic images. Each functional takes the same structure, which r²SCAN+rVV10 in our DFT code relaxed, mostly from a learned potential's proposal. Each element's binding energies are tied to one measured line, so the functionals' agreement on their size shows little, and it's their changes between members that test them. The runs have a frozen core, and on our test molecules r²SCAN's 2p shifts of Al, Si, P and S were on average 6 to 7% larger than all-electron PySCF's, by up to 0.6 eV, and some metals' were off by as large a share or more. A small shift whose initial- and final-state parts nearly cancel can be off by a larger one. A member with unlike atoms of an element gives the sort that its note names. Unless the quantity names an element, that atom can be of another element from one member to the next, as the one that binds comes first. Outside metals each face has its own zero, its vacuum level, so a change of binding energy between faces includes that of their potentials, and spectra wouldn't show it as it stands. Members can differ in their site and coverage, and their own records have the known errors."], "members": [{"member": "Zr(NMe₂)₄", "note": "1s of N in C6H18N3Zr, bonded to 2 C and Zr, and to Hf of the surface; its own record has a doubt; its sort is unchecked against measurements", "r²SCAN": 403.08, "HSE06": 403.18, "PBEsol": 403.22}, {"member": "ZrCp(NMe₂)₃", "note": "1s of N in C9H17N2Zr, bonded to 2 C and Zr; the mean of 1 at 401.98 and 1 at 402.29 in r²SCAN; its own record has a doubt; its sort is unchecked against measurements", "r²SCAN": 402.14, "HSE06": 402.14, "PBEsol": 402.32}], "agreement": {"margin": 0.1, "all methods": {"on_each_member's_sign": {"agree": 2, "disagree": 0}, "on_each_pair's_order": {"agree": 1, "disagree": 0}}, "HSE06 against r²SCAN": {"on_each_member's_sign": {"agree": 2, "disagree": 0}, "on_each_pair's_order": {"agree": 1, "disagree": 0}, "mean_difference": 0.05, "mean_absolute_difference_as_percent_of_the_mean_size": 0.0, "mean_absolute_difference_in_changes_between_members_as_percent_of_their_mean_size": 10.6}, "PBEsol against r²SCAN": {"on_each_member's_sign": {"agree": 2, "disagree": 0}, "on_each_pair's_order": {"agree": 1, "disagree": 0}, "mean_difference": 0.16, "mean_absolute_difference_as_percent_of_the_mean_size": 0.0, "mean_absolute_difference_in_changes_between_members_as_percent_of_their_mean_size": 4.3}}}, {"quantity": "C 1s binding energy from the clean face's vacuum level, in eV", "methods_and_checks": ["Plane-wave PAW DFT in VASP 6.6.1, as the difference of total energies with and without a core hole, corrected on a surface for the hole's periodic images. Each functional takes the same structure, which r²SCAN+rVV10 in our DFT code relaxed, mostly from a learned potential's proposal. Each element's binding energies are tied to one measured line, so the functionals' agreement on their size shows little, and it's their changes between members that test them. The runs have a frozen core, and on our test molecules r²SCAN's 2p shifts of Al, Si, P and S were on average 6 to 7% larger than all-electron PySCF's, by up to 0.6 eV, and some metals' were off by as large a share or more. A small shift whose initial- and final-state parts nearly cancel can be off by a larger one. A member with unlike atoms of an element gives the sort that its note names. Unless the quantity names an element, that atom can be of another element from one member to the next, as the one that binds comes first. Outside metals each face has its own zero, its vacuum level, so a change of binding energy between faces includes that of their potentials, and spectra wouldn't show it as it stands. Members can differ in their site and coverage, and their own records have the known errors."], "members": [{"member": "Zr(NMe₂)₄", "note": "1s of C in C6H18N3Zr, bonded to 3 H and N; its own record has a doubt; its sort is unchecked against measurements", "r²SCAN": 290.45, "HSE06": 290.48, "PBEsol": 290.43}, {"member": "ZrCp(NMe₂)₃", "note": "1s of C in C9H17N2Zr, bonded to 3 H and N; its own record has a doubt; its sort is unchecked against measurements", "r²SCAN": 290.04, "HSE06": 290.06, "PBEsol": 290.0}], "agreement": {"margin": 0.1, "all methods": {"on_each_member's_sign": {"agree": 2, "disagree": 0}, "on_each_pair's_order": {"agree": 1, "disagree": 0}}, "HSE06 against r²SCAN": {"on_each_member's_sign": {"agree": 2, "disagree": 0}, "on_each_pair's_order": {"agree": 1, "disagree": 0}, "mean_difference": 0.025, "mean_absolute_difference_as_percent_of_the_mean_size": 0.0, "mean_absolute_difference_in_changes_between_members_as_percent_of_their_mean_size": 2.4}, "PBEsol against r²SCAN": {"on_each_member's_sign": {"agree": 2, "disagree": 0}, "on_each_pair's_order": {"agree": 1, "disagree": 0}, "mean_difference": -0.03, "mean_absolute_difference_as_percent_of_the_mean_size": 0.0, "mean_absolute_difference_in_changes_between_members_as_percent_of_their_mean_size": 4.9}}}, {"quantity": "shift from the substrate's own line, of a surface atom that the species has changed, in eV", "methods_and_checks": ["Plane-wave PAW DFT in VASP 6.6.1, as the difference of total energies with and without a core hole, corrected on a surface for the hole's periodic images. Each functional takes the same structure, which r²SCAN+rVV10 in our DFT code relaxed, mostly from a learned potential's proposal. Each element's binding energies are tied to one measured line, so the functionals' agreement on their size shows little, and it's their changes between members that test them. The runs have a frozen core, and on our test molecules r²SCAN's 2p shifts of Al, Si, P and S were on average 6 to 7% larger than all-electron PySCF's, by up to 0.6 eV, and some metals' were off by as large a share or more. A small shift whose initial- and final-state parts nearly cancel can be off by a larger one. A member with unlike atoms of an element gives the sort that its note names. Unless the quantity names an element, that atom can be of another element from one member to the next, as the one that binds comes first. Outside metals each face has its own zero, its vacuum level, so a change of binding energy between faces includes that of their potentials, and spectra wouldn't show it as it stands. Members can differ in their site and coverage, and their own records have the known errors."], "members": [{"member": "Zr(NMe₂)₄", "note": "1s of surface O bonded to H and Hf, and to Zr of the species; its own record has a doubt; its sort is unchecked against measurements", "r²SCAN": 1.78, "HSE06": 1.81, "PBEsol": 1.62}, {"member": "ZrCp(NMe₂)₃", "note": "1s of surface O bonded to H and Hf, and to Zr of the species; its own record has a doubt; its sort is unchecked against measurements", "r²SCAN": 1.05, "HSE06": 1.05, "PBEsol": 0.9}], "agreement": {"margin": 0.1, "all methods": {"on_each_member's_sign": {"agree": 2, "disagree": 0}, "on_each_pair's_order": {"agree": 1, "disagree": 0}}, "HSE06 against r²SCAN": {"on_each_member's_sign": {"agree": 2, "disagree": 0}, "on_each_pair's_order": {"agree": 1, "disagree": 0}, "mean_difference": 0.015, "mean_absolute_difference_as_percent_of_the_mean_size": 1.1, "mean_absolute_difference_in_changes_between_members_as_percent_of_their_mean_size": 4.1}, "PBEsol against r²SCAN": {"on_each_member's_sign": {"agree": 2, "disagree": 0}, "on_each_pair's_order": {"agree": 1, "disagree": 0}, "mean_difference": -0.155, "mean_absolute_difference_as_percent_of_the_mean_size": 11.0, "mean_absolute_difference_in_changes_between_members_as_percent_of_their_mean_size": 1.4}}}]}